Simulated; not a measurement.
{"formula": "HfTaNb4", "space_group": "C2/m", "property": "Bader charges", "method": {"name": "r²SCAN, with Bader's analysis of the density", "program": "our DFT code", "known_error": "In our tests on over 100 crystals, our DFT code's and VASP's mean charges of an element differed by 0.01 e in the median, and by about 0.3 e at most, in perchlorates, where our DFT code's match a calculation with all the electrons."}, "notes": ["Sites are numbered by element in the order of the structure's list, and are given only where an element's atoms differ by 0.05 e or more.", "A Bader charge is not an oxidation state: in a salt it's usually smaller, and in an alloy it also counts how the atoms share the space.", "Our own script averages the atoms' charges, and gives any maximum of the density on a bond between two like atoms of a non-metal or metalloid to those atoms.", "Electrons between the atoms, as in an electride, count as an atom's unless the density has a maximum there.", "The values leave out spin–orbit coupling."], "structure": {"cell": {"a": 10.554, "b": 3.334, "c": 6.716, "beta": 108.86}, "sites": [["Hf", "2a", 0, 0, 0], ["Ta", "2c", 0, 0, 0.5], ["Nb", "4i", 0.3261, 0, 0.1704], ["Nb", "4i", 0.3273, 0, 0.6553]], "relaxed_in": "r²SCAN", "starting_structure": "a calculated one from the Alexandria database"}, "values": {"mean_charges_e": {"Hf": 0.71, "Ta": -0.21, "Nb": -0.12}, "charges_of_unlike_sites_e": {"Nb1": -0.15, "Nb2": -0.1}, "mean_basin_volumes_Å3": {"Hf": 17.0, "Ta": 20.1, "Nb": 18.7}}, "ground_state": {"method": "r²SCAN", "program": "our DFT code", "energy_above_hull_meV_per_atom": 42, "magnetic_order": "none"}, "notes_on_the_results": {"notes": ["The remaining notes are on the crystal's structure and ground state.", "The crystal's relaxation began in space group P-1 with 6 atoms in the primitive cell, and ended within 0.03 Å of the higher symmetry of space group C2/m."]}, "run_times": {"this_property": ["Our DFT code, r²SCAN single point with Bader charges (6 atoms, 864 k-points): 21 s on 16 vCPUs (AMD EPYC)."]}}